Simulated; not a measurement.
{"formula": "TlPaVO5", "space_group": "C2/c", "property": "effective masses", "method": {"name": "r²SCAN without spin–orbit coupling or phonons, as the bare bands' conductivity masses, averaged over each edge's carriers at 300 K", "program": "The DFT code and BoltzTraP2 26.3.1"}, "notes": ["A carrier's mass is the harmonic mean over directions.", "The distance to the next band is the least at one k-point, among the states within 0.1 eV of the edge.", "A density-of-states mass is that of one band with both spins which would hold as many carriers.", "The moments are held in their order, which a real crystal may have lost at 300 K. Another order, even of nearly the same energy, can halve or double a heavy mass.", "In reality an actinide's 5f bands are much changed by spin–orbit coupling and by correlation, which are left out, so the figures for any edge that is made of them are only a rough guide.", "Coordinates of k are in the reciprocal axes of the conventional cell.", "The remaining notes are on the crystal's structure and ground state.", "Few compounds of Pa have been made, so a missing competing phase is likelier than usual.", "r²SCAN can choose the wrong magnetic order, or give one to a crystal that really has none."], "caution": "Some of these results are doubtful; see the notes after them.", "structure": {"cell": {"a": 7.661, "b": 10.018, "c": 8.05, "beta": 117.5}, "sites": [["Tl", "4e", 0, 0.3322, 0.25], ["Pa", "4a", 0, 0, 0], ["V", "4e", 0, 0.6891, 0.25], ["O", "4e", 0, 0.0686, 0.25], ["O", "8f", 0.0815, 0.2024, 0.6218], ["O", "8f", 0.196, 0.4214, 0.8868]], "relaxed_in": "r²SCAN", "starting_structure": "a calculated one from the Alexandria database"}, "values": {"electron_mass_mₑ": 12, "electron_masses_by_direction_mₑ": {"at 9° from the normal to the bc plane": 9.3, "along b": 11, "at 9° from c": 18}, "electron_density_of_states_mass_mₑ": 11, "effective_density_of_conduction_states_at_300_K_per_cm3": 9.5e+20, "conduction_bottom_at": "near k = (0.18, 1, −0.29)", "distance_to_the_next_conduction_band_of_its_spin_eV": 0.0, "distance_to_the_conduction_bottom_of_the_other_spin_eV": 0.45, "hole_mass_mₑ": 4.0, "hole_masses_by_direction_mₑ": {"at 12° from a": 2.5, "at 12° from the normal to the ab plane": 5.9, "along b": 6.0}, "hole_density_of_states_mass_mₑ": 2.2, "effective_density_of_valence_states_at_300_K_per_cm3": 8.4e+19, "valence_top_at": "zone-boundary point k = (0, 1, 0)", "distance_to_the_next_valence_band_of_its_spin_eV": 0.1, "distance_to_the_valence_top_of_the_other_spin_eV": 2.56}, "ground_state": {"method": "r²SCAN", "program": "dft", "energy_above_hull_meV_per_atom": 90, "magnetic_order": "ferromagnetic"}, "notes_on_the_results": {"notes": ["The conduction band comes within 0.02 eV of its bottom at the zone-boundary point k = (0, 1, 0) too.", "HSE06 puts the valence top at Γ, so the holes' masses may differ from these.", "The gap of these bands, 0.30 eV, is well under HSE06's, 2.22, but HSE06 can overstate the gaps of such compounds, so either may be the nearer.", "The real crystal may be a metal, without these band edges.", "The remaining notes are on the crystal's structure and ground state.", "Without a U, the gap in r²SCAN of a compound with moments on an open d shell can be several times too narrow."], "on_the_method": {"known_error": "We have no test on magnets or on bands as narrow as its electrons' and holes', whose masses depend strongly on the functional, and whose real carriers often hop as small polarons."}}, "run_times": {"this_property": ["r²SCAN single point with band energies, 6 runs (16 atoms, 288 k-points, spin-polarised): from 21 s (bands at 1 k-point) to 78 s (bands at 320 k-points) on 16 vCPUs, summing to 5.1 min.", "BoltzTraP2, band interpolation and Boltzmann transport (16 atoms, 7 bands, 406 irreducible k-points): 5 s on 4 vCPUs (Intel Xeon).", "Together these used 82 vCPU-minutes."]}}